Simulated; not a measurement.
{"formula": "BaSrMnZn2As2O2", "space_group": "I4mm", "property": "band gap", "method": {"name": "HSE06, without phonons or spin–orbit coupling", "program": "dft", "known_error": "In our tests HSE06 left no gap in two magnets that are measured to have one of about 1 eV or more."}, "notes": ["The calculation keeps the crystal's symmetry, so it could miss a gap that needs orbitals or charges to order, or atoms to pair.", "The remaining notes are on the crystal's structure and ground state.", "r²SCAN can give a metal moments that are too large, or that the real one lacks, and can choose the wrong order."], "caution": "The crystal's structure or ground state is in some doubt; see the notes after the results.", "values": {"band_gap_eV": 0.0}, "structure": {"cell": {"a": 4.176, "c": 19.122}, "sites": [["Ba", "2a", 0, 0, 0], ["Sr", "2a", 0, 0, 0.1781], ["Mn", "2a", 0, 0, 0.6013], ["Zn", "4b", 0, 0.5, 0.3344], ["As", "2a", 0, 0, 0.411], ["As", "2a", 0, 0, 0.7561], ["O", "4b", 0, 0.5, 0.0959]], "relaxed_in": "r²SCAN", "starting_structure": "a calculated one from the Open Quantum Materials Database"}, "ground_state": {"method": "r²SCAN", "program": "dft", "energy_above_hull_meV_per_atom": 25, "band_gap_eV": 0.0, "magnetic_order": "antiferromagnetic", "kind_of_order_is_decided_in_this_method": false}, "notes_on_the_results": {"notes": ["The remaining notes are on the crystal's structure and ground state.", "The magnetic order is undecided, since the lowest states are too close to rank with confidence."]}, "run_times": {"this_property": ["HSE06 single point with band energies (18 atoms, 50 k-points, bands at 3 k-points, spin-polarised): 76 s on 16 vCPUs (AMD EPYC).", "HSE06 single point with band energies (18 atoms, 50 k-points, bands at 3 k-points, spin-polarised): 51 s on 32 vCPUs (AMD EPYC).", "PBEsol+U single point, 2 runs (18 atoms, 16 k-points, spin-polarised): 13 to 19 s each on 4 vCPUs.", "PBEsol+U search for the lowest filling of the orbitals (18 atoms, 16 k-points, spin-polarised, light settings): 10 s on 4 vCPUs (AMD EPYC).", "Together these used 50 vCPU-minutes."]}}